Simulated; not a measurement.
{"formula": "Sc6P2TeSe3", "space_group": "C2/m", "property": "plasma frequency and Fermi velocity", "method": {"name": "r²SCAN", "program": "The DFT code and BoltzTraP2 26.3.1", "known_error": "In our tests on 28 metals, its plasma frequencies missed the measured ones by 13% in the median and were mostly too high, most of all in the magnets Fe and FeSn, at 1.7 and 2.6 times the measured."}, "notes": ["BoltzTraP2 interpolated the bands from 4730 irreducible k-points. The sums over the Fermi surface are at 300 K, without spin–orbit coupling. The plasma frequency is Drude's, unscreened. All electrons are taken to have one mean free path λ, which isn't calculated. Correlations that make electrons heavier are left out."], "structure": {"cell": {"a": 16.937, "b": 3.864, "c": 7.822, "beta": 103.21}, "sites": [["Sc", "4i", 0.1744, 0, 0.5714], ["Sc", "4i", 0.1765, 0, 0.1191], ["Sc", "4i", 0.4871, 0, 0.7224], ["P", "4i", 0.3314, 0, 0.6612], ["Te", "2a", 0, 0, 0], ["Se", "2c", 0, 0, 0.5], ["Se", "4i", 0.3381, 0, 0.1638]], "relaxed_in": "r²SCAN", "starting_structure": "a calculated one from the Alexandria database"}, "values": {"plasma_frequency_eV": 2.41, "rms_fermi_velocity_1e5_m_per_s": 3.6, "resistivity_times_mean_free_path_1e-16_ohm_m2": 32.5, "lowest_plasma_frequency_eV": 1.6, "highest_plasma_frequency_eV": 3.23, "resistivity_times_mean_free_path_along_best_axis_1e-16_ohm_m2": 19.1, "resistivity_times_mean_free_path_along_worst_axis_1e-16_ohm_m2": 68.7}, "ground_state": {"method": "r²SCAN", "program": "dft", "energy_above_hull_meV_per_atom": 39, "magnetic_order": "none"}, "notes_on_the_results": {"notes": ["The plasma frequency is 3.23 eV along b, 2.10 at 8° from a and 1.60 at 8° from the normal to the ab plane, with a root mean square of 2.41. On their own k-mesh, these sums have 0.35 states per eV and atom at the Fermi level.", "The resistivity times λ is 19.1 × 10⁻¹⁶ Ω m² along b, 39.3 at 7° from a and 68.7 at 7° from the normal to the ab plane, with a harmonic mean of 32.5."]}, "run_times": {"this_property": ["r²SCAN single point with band energies, 11 runs (12 atoms, 200 k-points): from 13 s (bands at 82 k-points) to 67 s (bands at 1,926 k-points) on 16 vCPUs (AMD EPYC), summing to 6.2 min.", "BoltzTraP2, band interpolation and Boltzmann transport, 4 runs (12 atoms, 5 bands): from 2 s (82 irreducible k-points) to 14 s (1,926 irreducible k-points) on 4 vCPUs (Intel Xeon), summing to 21 s.", "BoltzTraP2, band interpolation and Boltzmann transport (12 atoms, 5 bands, 4,730 irreducible k-points): 42 s on 32 vCPUs (AMD EPYC).", "Together these used 2.0 vCPU-hours."]}}